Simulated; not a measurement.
{"formula": "RbBiGeS4", "space_group": "P2_1/c", "property": "relaxed structure and ground state", "method": {"name": "optB86b-vdW", "program": "VASP 6.6.1", "in_general": "The crystal is relaxed with density functional theory in VASP, a plane-wave PAW code, using optB86b-vdW, a nonlocal van der Waals functional, with spin. DFT starts from a learned potential's guess (PET-MAD or PET-OMat) where that lies near the starting structure, and from the starting structure too where the guess goes far. A few collinear magnetic orders are tried wherever a moment survives, and the relaxation keeps the starting symmetry unless such an order lowers it. All this is at 0 K, for perfectly ordered crystals, without zero-point energy, spin–orbit coupling or a Hubbard U. VASP gives the energies, forces and stresses, and our own optimiser moves the atoms and the cell, with the stress corrected for the finite cutoff.", "caveats": ["Spin–orbit coupling, which is left out, may narrow this gap. In our tests on 266 insulators with bismuth, pooled over methods from PBE and r²SCAN to hybrids and G₀W₀, it took 0.45 eV off the gap in the median, and up to 1.7."]}, "values": {"volume_Å3_per_atom": 26.91, "density_g_per_cm3": 4.37, "formation_energy_eV_per_atom": -0.705, "band_gap_eV": 1.77, "least_direct_gap_eV": 1.81, "magnetic_order": "none"}, "structure": {"cell": {"a": 6.579, "b": 6.777, "c": 17.813, "beta": 108.44}, "sites": [["Rb", "4e", 0.227, 0.2536, 0.4663], ["Bi", "4e", 0.2621, 0.2163, 0.2209], ["Ge", "4e", 0.2937, 0.7305, 0.8408], ["S", "4e", 0.0875, 0.7589, 0.418], ["S", "4e", 0.082, 0.6732, 0.7164], ["S", "4e", 0.4671, 0.5123, 0.1362], ["S", "4e", 0.5015, 0.0008, 0.1445]], "relaxed_in": "optB86b-vdW", "starting_structure": "a measured one from the Crystallography Open Database", "before_relaxation": {"space_group": "P2_1/c", "cell": {"a": 6.586, "b": 6.856, "c": 17.981, "beta": 109.07}, "sites": [["Rb", "4e", 0.2097, 0.2431, 0.4646], ["Bi", "4e", 0.2653, 0.1829, 0.2193], ["Ge", "4e", 0.2988, 0.7263, 0.8437], ["S", "4e", 0.087, 0.7398, 0.4152], ["S", "4e", 0.0954, 0.6712, 0.719], ["S", "4e", 0.4796, 0.521, 0.1309], ["S", "4e", 0.4964, 0.0103, 0.1426]]}}, "measured": ["Measured at 153 K: a = 6.586 Å, b = 6.856 Å, c = 17.981 Å and β = 109.07° (Yao et al., Inorganic Chemistry, 2002; COD 4319064). The relaxed volume is 1.8% smaller. In the measured cell, the relaxed fractional coordinates put every atom within 0.24 Å of its measured place."], "notes_on_the_results": {"notes": ["Relaxed RbBiGeS₄: space group P2_1/c, 28 atoms in the primitive cell, 26.91 Å³ per atom, 4.37 g/cm³", "Neighbours: Rb has 8 S at 3.28 to 3.58 Å. Bi has 7 S at 2.80 to 3.09 Å. Ge has 4 S (2 at 2.22, 1 at 2.23 and 1 at 2.25 Å) [GeS₄ tetrahedron, angles 102 to 116°]. S1 has 1 Ge at 2.22 Å, 1 Bi at 2.81 Å (Ge–S–Bi 87°) and 3 Rb (1 at 3.35, 1 at 3.51 and 1 at 3.58 Å). S2 has 1 Ge at 2.25 Å, 2 Bi at 2.88 and 2.92 Å and 1 Rb at 3.28 Å. S3 and S4 have 1 Ge at 2.22 to 2.23 Å, 2 Bi at 2.80 to 3.09 Å and 2 Rb at 3.45 to 3.53 Å. The shortest Bi–Ge distance is 3.45 Å and Rb–Ge 3.86 Å.", "Formation energy: −0.705 eV per atom, from bcc Rb (space group Im-3m), rhombohedral Bi (space group R-3m), Ge (space group Fd-3m) and orthorhombic S₈ (space group Fddd).", "Magnetism: no moments survive from a start with parallel spins.", "Band gap (optB86b-vdW): 1.77 eV, indirect, from Γ to the zone-boundary point k = (0.5, 0, 0). The least direct gap is 1.81 eV, at the zone-boundary point k = (0.5, 0, 0). Spin–orbit coupling, which is left out, may narrow this gap. In our tests on 266 insulators with bismuth, pooled over methods from PBE and r²SCAN to hybrids and G₀W₀, it took 0.45 eV off the gap in the median, and up to 1.7. Here k is in the reciprocal axes of the conventional cell."]}, "run_times": {"this_calculation": ["VASP, optB86b-vdW single point, 2 runs (28 atoms): 7.2 min (32 k-points) and 7.2 min (9 k-points, spin-polarised, light settings) on 32 vCPUs (Intel Xeon).", "The learned potential PET-OMat, finite-difference Hessian to precondition DFT's relaxation (28 atoms): 13 s on 4 vCPUs (AMD EPYC).", "VASP, optB86b-vdW relaxation (28 atoms, 9 k-points, 5 steps): 13 min on 32 vCPUs (Intel Xeon).", "VASP, optB86b-vdW single point with band energies (28 atoms, 12 k-points, bands at 73 k-points): 24 min on 32 vCPUs (Intel Xeon).", "Together these used 27 vCPU-hours."]}}